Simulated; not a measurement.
{"formula": "MnNi5Pt2", "space_group": "Pbam", "property": "electric field gradients and quadrupole couplings", "method": {"name": "r²SCAN", "program": "our DFT code", "known_error": "These runs use our DFT code's usual PAW data, as the ground state did."}, "notes": ["The gradients are for atoms at rest. Vzz is the tensor's principal value of largest size. A coupling is the size of eQVzz/h, for the isotope's tabulated quadrupole moment Q (Stone, IAEA, INDC(NDS)-0833, 2021). A site's number counts its element's sites in the structure's order.", "Spin–orbit coupling is left out, which can move the gradients at and beside Pt. In our tests it moved some heavy elements' by next to nothing, and Bi's in Bi₂Se₃ by over half.", "We haven't compared a gradient at Pt with measurement, so the known error doesn't cover it.", "The gradients are those of the magnetic state, whose order, uneven filling of the orbitals or slight distortion can give a site a gradient or an asymmetry that the structure's symmetry forbids. Where it makes a site's atoms differ, the largest is given. An NQR line leaves out the hyperfine field of that order, which would split it.", "The remaining notes are on the crystal's structure and ground state.", "r²SCAN can give a metal moments that are too large, or that the real one lacks, and can choose the wrong order."], "caution": "Some of these results are doubtful; see the notes after them.", "structure": {"cell": {"a": 5.166, "b": 10.381, "c": 3.66}, "sites": [["Mn", "2a", 0, 0, 0], ["Ni", "2c", 0, 0.5, 0], ["Ni", "4g", -0.0014, 0.2491, 0], ["Ni", "4h", 0.2478, 0.6263, 0.5], ["Pt", "4h", 0.245, 0.3719, 0.5]], "relaxed_in": "r²SCAN", "starting_structure": "a calculated one from the Alexandria database"}, "values": {"sites": {"Mn": {"Vzz_1e21_V_per_m2": 2.28, "asymmetry": 0.26, "isotope": "55Mn", "quadrupole_coupling_size_MHz": 18.2, "highest_NQR_line_MHz": 5.38}, "Ni1": {"Vzz_1e21_V_per_m2": -2.07, "asymmetry": 0.6, "isotope": "61Ni", "quadrupole_coupling_size_MHz": 8.12, "highest_NQR_line_MHz": 4.29}, "Ni2": {"Vzz_1e21_V_per_m2": -2.12, "asymmetry": 0.17, "isotope": "61Ni", "quadrupole_coupling_size_MHz": 8.29, "highest_NQR_line_MHz": 4.17}, "Ni3": {"Vzz_1e21_V_per_m2": -2.73, "asymmetry": 0.91, "isotope": "61Ni", "quadrupole_coupling_size_MHz": 10.7, "highest_NQR_line_MHz": 6.04}, "Pt": {"Vzz_1e21_V_per_m2": -1.29, "asymmetry": 0.76, "Vzz_axis": "along c"}}}, "ground_state": {"method": "r²SCAN", "program": "our DFT code", "energy_above_hull_meV_per_atom": 23, "magnetic_order": "ferromagnetic"}, "notes_on_the_results": {"notes": ["At Pt, a coarser mesh of k-points changes the gradient by 8%.", "By Löwdin's projections in our DFT code, Pt's d orbitals hold 9.10 electrons, and dxy + dx²−y² − (dxz + dyz)/2 − dz² is −0.01, with z along the axis of Vzz. These counts move charge from anions to cations, so they compare only between sites with like neighbours, and to about 0.03 electron. A positive imbalance makes Vzz more positive, but uneven p orbitals, which aren't counted, often outweigh it.", "The gradient at Pt is what is left of large parts that cancel.", "The gradient at Ni1, Ni2 and Ni3 is less sure than the known error says. In our repeats of gradients over 0.3 × 10²¹ V/m² that passed our other checks, our DFT code's and VASP's sizes differed by over a quarter at 17 of 48 sites of Ni, against 4% of the sites of most other elements.", "At Mn, Ni1, Ni2 and Ni3, a coarser mesh of k-points may change the gradient by up to a quarter, or by 0.04 × 10²¹ V/m² where it is small.", "Where the asymmetry is near 1, Vzz's sign and axis say little."]}, "run_times": {"this_property": ["Our DFT code, r²SCAN single point with electric field gradients (16 atoms, 936 k-points, spin-polarised): 1.8 min on 16 vCPUs (Intel Xeon).", "Our DFT code, r²SCAN single point with electric field gradients on a coarser k-mesh as a check (16 atoms, 448 k-points, spin-polarised): 74 s on 16 vCPUs (Intel Xeon).", "Our DFT code, r²SCAN single point (16 atoms, 448 k-points, spin-polarised): 3.2 min on 16 vCPUs (Intel Xeon).", "Together these used 1.7 vCPU-hours."]}}